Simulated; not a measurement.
{"formula": "BaMg2Bi2", "space_group": "Fddd", "property": "orbital make-up of the electronic states", "method": {"name": "r²SCAN+rVV10, with Löwdin's projections of the states", "program": "our DFT code", "known_error": "In our tests on 61 crystals, our DFT code and VASP agreed within 0.05 eV on a centre and 1 point on a share nine times in ten, but another choice of orbitals often changes a share by 10 to 60% of itself, and typically moves a centre by 0.1 eV, or by 0.3 for an early metal's d and 0.7 for a metal's p."}, "notes": ["Our DFT code projects the states on free atoms' orbitals, made orthogonal by Löwdin's method, and our own script averages over energy, so counts and shares are approximate.", "A shell's centre is the mean energy of the middle 80% of its filled states, over all its element's atoms, and its marks are the means around their 10% and 90% points. Its count includes its share of the bonds, so a formally empty shell has one too.", "Energies are from the valence-band top, and states are counted down to −17 eV. A shell may have gaps between its marks, so its centre is a mean and needn't be a level. Weight in a distant band can pull a mark far out, and the centre too.", "The shares of the highest filled and the lowest empty state are means over any states that are degenerate with them. Those within 0.3 eV can differ, since a flatter band nearby can outweigh that state.", "The rest of the states lies in shells that aren't named, such as most elements' outer s, or in no orbital, as between the atoms. Most metals' empty p shells aren't projected on, so their neighbours' counts and shares take in part of that weight.", "The empty d shell of Ba is projected on for the shares, and not for the counts.", "The d shell of Ba is wide enough to take in part of the neighbours' states, so its weight in the filled states can be too high.", "These states are calculated without spin–orbit coupling, which would split Ba 5p and Bi 6p, and could mix or swap the make-up of the band edges.", "The remaining notes are on the crystal's structure and ground state.", "The ground state's two gaps alone don't show whether spin–orbit coupling has inverted the bands.", "Without spin–orbit coupling, the gap in r²SCAN+rVV10 of a compound of Pb, Bi or Po can be far wider than the real one, as it is in PbTe and Bi₂Te₃.", "With spin–orbit coupling a gap in r²SCAN+rVV10 is usually too narrow, unless the bands are inverted, so it needn't be nearer the real one than the gap without."], "values": {"filled_shells": {"Ba 5p": {"electrons_per_atom": 6.0, "centre_eV": -14.13, "lower_mark_eV": -14.2, "upper_mark_eV": -14.0}, "Bi 6s": {"electrons_per_atom": 1.8, "centre_eV": -10.46, "lower_mark_eV": -10.8, "upper_mark_eV": -9.1}, "Bi 6p": {"electrons_per_atom": 4.9, "centre_eV": -1.86, "lower_mark_eV": -3.7, "upper_mark_eV": -0.7}}, "shares_within_0.3_eV_of_the_valence_band_top_percent": {"Bi 6p": 90, "Ba 5d": 5, "the rest": 4}, "shares_within_0.3_eV_of_the_conduction_band_bottom_percent": {"Ba 5d": 72, "Bi 6p": 4, "Bi 6s": 1, "the rest": 24}, "shares_of_the_highest_filled_state_percent": {"Bi 6p": 96, "Ba 5d": 1, "the rest": 3}, "shares_of_the_lowest_empty_state_percent": {"Ba 5d": 74, "Bi 6p": 1, "Bi 6s": 1, "the rest": 24}}, "structure": {"origin_choice": 2, "cell": {"a": 9.778, "b": 11.835, "c": 11.981}, "sites": [["Ba", "8a", 0.125, 0.125, 0.125], ["Mg", "16f", 0.125, 0.4934, 0.125], ["Bi", "16g", 0.125, 0.125, 0.4161]], "relaxed_in": "r²SCAN+rVV10", "starting_structure": "a calculated one from the Alexandria database"}, "ground_state": {"method": "r²SCAN+rVV10", "program": "our DFT code", "energy_above_hull_meV_per_atom": 87, "magnetic_order": "none"}, "notes_on_the_results": {"notes": ["The highest energy at which Ba 5p holds most of the states is −14.02 eV, and the next band begins 2.85 eV above that.", "The remaining notes are on the crystal's structure and ground state.", "The crystal lies 87 meV per atom above another structure of this formula, a measured one (COD 7221204) in space group P-3m1."]}, "run_times": {"this_property": ["Our DFT code, r²SCAN+rVV10 single point with density of states, 2 runs (10 atoms, 5×5×5 k-mesh, 10×10×10 k-mesh for the density of states): 26 to 45 s each on 16 vCPUs.", "Of these, the runs added for the analysis of the shells (methods run: r²SCAN+rVV10) used 12 vCPU-minutes.", "Of these, the runs added for the analysis of the band edges (methods run: r²SCAN+rVV10) used 6.9 vCPU-minutes.", "A calculation may also rest on runs that weren't added for it."]}}